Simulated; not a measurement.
{"material": "amorphous Sn₀.₇Zr₀.₃O₂ on Si", "family": "amorphous insulators on silicon, germanium and other cubic channels", "design": {"channel": "Si", "host": "Sn", "guest": "Zr", "share": 0.3, "nitrogen": 0}, "what": "one cell of amorphous Sn₀.₇Zr₀.₃O₂", "formula": "Sn25Zr11O72", "method": "Quenched from the melt with the learned potential PET-MAD, which also gave the vibrations, and relaxed with its cell in r²SCAN (our DFT code). The gap with vibrations is from one snapshot, so its difference from the gap at rest is noisy. A gap is at Γ. It passes over one filled level for every 20 anions, and up to as many empty ones that are spread over fewer than ten atoms. The optical permittivity is from r²SCAN in VASP.", "check_against_measurements": {"summary": "This method failed its check, against internal photoemission from one group on 12 channels and photoemission from seven groups on silicon. Between channels, a change in the insulator's conduction edge over the channel's valence edge was 0.68 eV off (root mean square), where 0.5 was allowed and predicting no change gives 0.70. A change of insulator was 0.69 eV off for electrons, against 0.64, and 0.87 for holes, against 0.92. Without silica, both were about twice as far off as predicting no change. Against internal photoemission, the conduction edges of insulators other than silica lay 0.5 eV too low on silicon, on average, and 0.5 eV too high on germanium. Barriers for holes were 0.7 eV too high on average, and Al₂O₃'s and HfO₂'s on silicon 0.9 to 2.3 eV too high. Nine of the alloy channels weren't compared, SiGe among them. The channel's gap, which the barrier for electrons subtracts, is unchecked, as are the density, the permittivity and the bonds.", "properties": {}}, "caveats": ["By our own rule, a cell is partly crystallised if its cations' strongest Bragg peak is over half a perfect crystal's. Glassy ones have 0.15 to 0.4 of it, and some lie between.", "The hybrid's gaps of these glasses can miss those of real films by about 2 eV either way. Silica's is 9.9 eV against a measured 8.9 (Afanas'ev and Stesmans, 2000)."], "quench_ps": 14.7, "partly_crystallised": false, "density_g_cm3": 5.917, "optical_permittivity_zz": 4.17, "gap_ev": {"r2scan": 2.182, "hse06": 3.192, "dielectric_dependent_pbe0": 3.834, "dielectric_dependent_pbe0_with_vibrations": 3.634}, "cations": {"Sn": {"anions_around": 5.68, "median_bond_angstrom": 2.061}, "Zr": {"anions_around": 6.727, "median_bond_angstrom": 2.14}}, "largest_force_left_ev_angstrom": 0.073, "structure_from_learned_potential": {"lattice_angstrom": [[11.317, 0.0, 0.0], [0.0, 11.317, 0.0], [0.0, 0.0, 11.317]], "sites_fractional": [["Sn", 0.7166, 0.1858, 0.1903], ["O", 0.5865, 0.7721, 0.4907], ["O", 0.9282, 0.6851, 0.4577], ["Sn", 0.8579, 0.6694, 0.2787], ["O", 0.8568, 0.8275, 0.9398], ["O", 0.6062, 0.9571, 0.6399], ["O", 0.3705, 0.0617, 0.5304], ["Zr", 0.2636, 0.7224, 0.6315], ["O", 0.348, 0.1679, 0.2909], ["O", 0.3156, 0.3862, 0.7259], ["O", 0.114, 0.9848, 0.0601], ["O", 0.893, 0.1961, 0.1901], ["O", 0.8611, 0.1761, 0.5881], ["O", 0.0914, 0.1683, 0.9094], ["Zr", 0.5612, 0.6541, 0.3585], ["Sn", 0.2902, 0.7579, 0.3221], ["Zr", 0.1118, 0.5527, 0.4167], ["O", 0.7622, 0.3678, 0.1597], ["Sn", 0.7303, 0.6965, 0.9273], ["Sn", 0.0849, 0.5976, 0.0956], ["O", 0.1898, 0.6256, 0.241], ["Sn", 0.5649, 0.8931, 0.1508], ["Sn", 0.9478, 0.3223, 0.5516], ["O", 0.3823, 0.6051, 0.342], ["O", 0.7712, 0.0501, 0.739], ["O", 0.0355, 0.9398, 0.8492], ["O", 0.7296, 0.798, 0.2868], ["Sn", 0.9242, 0.3562, 0.255], ["O", 0.7036, 0.002, 0.1666], ["O", 0.0276, 0.4844, 0.5613], ["O", 0.5103, 0.5347, 0.183], ["O", 0.0339, 0.3097, 0.3922], ["Sn", 0.4703, 0.9132, 0.535], ["Sn", 0.4319, 0.1821, 0.1243], ["O", 0.7984, 0.9244, 0.5062], ["Zr", 0.8154, 0.9541, 0.3231], ["O", 0.4772, 0.7867, 0.2577], ["O", 0.8495, 0.1007, 0.9424], ["O", 0.4458, 0.4125, 0.9346], ["Zr", 0.7083, 0.8025, 0.6205], ["Sn", 0.9918, 0.7598, 0.8297], ["O", 0.0005, 0.2791, 0.7259], ["Sn", 0.3971, 0.4431, 0.5744], ["Sn", 0.6676, 0.5063, 0.1248], ["Zr", 0.4793, 0.1756, 0.4143], ["Zr", 0.1012, 0.0065, 0.2481], ["O", 0.93, 0.9639, 0.1817], ["Sn", 0.2063, 0.2524, 0.3683], ["O", 0.8188, 0.372, 0.4221], ["O", 0.3019, 0.1604, 0.999], ["Zr", 0.9386, 0.1066, 0.7518], ["Sn", 0.1974, 0.0602, 0.5793], ["Sn", 0.4816, 0.8558, 0.8491], ["O", 0.7311, 0.6225, 0.5805], ["Sn", 0.3353, 0.4977, 0.2042], ["O", 0.4098, 0.8327, 0.6878], ["O", 0.2203, 0.4263, 0.3303], ["O", 0.2649, 0.557, 0.0478], ["O", 0.3608, 0.7899, 0.4787], ["O", 0.7729, 0.6422, 0.0933], ["O", 0.7626, 0.116, 0.3677], ["O", 0.5785, 0.7925, 0.0031], ["O", 0.3268, 0.3364, 0.1289], ["O", 0.3662, 0.3055, 0.4733], ["O", 0.7108, 0.5668, 0.3022], ["O", 0.6124, 0.2471, 0.5246], ["O", 0.8636, 0.6261, 0.8176], ["O", 0.567, 0.0187, 0.4238], ["O", 0.2412, 0.102, 0.752], ["O", 0.6721, 0.2604, 0.7988], ["Zr", 0.7127, 0.0868, 0.5513], ["O", 0.3174, 0.8812, 0.9104], ["O", 0.6103, 0.1976, 0.0371], ["O", 0.9816, 0.7234, 0.1662], ["O", 0.1504, 0.7233, 0.4491], ["O", 0.6345, 0.7621, 0.7886], ["O", 0.0197, 0.0181, 0.6237], ["O", 0.3327, 0.6359, 0.7782], ["O", 0.9688, 0.5246, 0.2934], ["O", 0.5525, 0.4501, 0.6724], ["O", 0.1847, 0.8851, 0.5978], ["O", 0.231, 0.8968, 0.2486], ["O", 0.8193, 0.4238, 0.6466], ["O", 0.6629, 0.5219, 0.9389], ["O", 0.2688, 0.5582, 0.5464], ["O", 0.9925, 0.9211, 0.378], ["Sn", 0.1771, 0.2735, 0.7554], ["Sn", 0.1618, 0.2757, 0.0492], ["O", 0.0924, 0.6646, 0.9352], ["O", 0.5372, 0.4946, 0.4586], ["O", 0.5373, 0.0157, 0.8821], ["O", 0.1549, 0.0848, 0.4065], ["Sn", 0.3048, 0.5021, 0.8813], ["O", 0.0782, 0.6987, 0.6806], ["Sn", 0.216, 0.0223, 0.9169], ["Sn", 0.5847, 0.4007, 0.837], ["Zr", 0.0127, 0.8431, 0.5361], ["Sn", 0.6821, 0.4205, 0.5325], ["O", 0.4431, 0.0089, 0.1288], ["O", 0.1749, 0.3823, 0.9011], ["O", 0.1314, 0.1907, 0.2025], ["O", 0.0499, 0.4122, 0.1126], ["Sn", 0.678, 0.1105, 0.8876], ["O", 0.8854, 0.795, 0.6703], ["O", 0.558, 0.2332, 0.2551], ["Zr", 0.8957, 0.5941, 0.6347], ["Sn", 0.9428, 0.9682, 0.0105], ["O", 0.1632, 0.2402, 0.5735]]}, "structure_after_r2scan": {"lattice_angstrom": [[11.341, -0.114, 0.007], [-0.114, 11.336, -0.106], [0.007, -0.106, 11.186]], "sites_fractional": [["Sn", 0.7164, 0.1764, 0.187], ["O", 0.5764, 0.773, 0.4942], ["O", 0.9384, 0.6812, 0.4582], ["Sn", 0.8627, 0.6595, 0.2854], ["O", 0.8508, 0.8239, 0.9393], ["O", 0.6056, 0.9608, 0.6479], ["O", 0.3753, 0.0724, 0.5379], ["Zr", 0.2612, 0.7364, 0.6276], ["O", 0.3477, 0.1767, 0.2957], ["O", 0.3159, 0.4075, 0.7221], ["O", 0.1053, 0.9936, 0.0595], ["O", 0.8934, 0.1892, 0.1845], ["O", 0.8576, 0.184, 0.5985], ["O", 0.0835, 0.1718, 0.9067], ["Zr", 0.5722, 0.6637, 0.3465], ["Sn", 0.3021, 0.769, 0.3101], ["Zr", 0.1139, 0.5635, 0.4192], ["O", 0.7658, 0.3599, 0.1552], ["Sn", 0.7254, 0.6844, 0.9223], ["Sn", 0.09, 0.5946, 0.0963], ["O", 0.1914, 0.6303, 0.2452], ["Sn", 0.5479, 0.8993, 0.1111], ["Sn", 0.944, 0.3271, 0.5506], ["O", 0.3895, 0.6188, 0.3398], ["O", 0.7776, 0.0433, 0.7405], ["O", 0.0334, 0.9388, 0.8492], ["O", 0.7351, 0.7816, 0.3073], ["Sn", 0.9264, 0.3494, 0.254], ["O", 0.6943, 0.9891, 0.1662], ["O", 0.031, 0.4867, 0.5619], ["O", 0.5138, 0.5292, 0.1845], ["O", 0.0305, 0.2983, 0.3936], ["Sn", 0.4723, 0.9228, 0.5368], ["Sn", 0.4264, 0.1857, 0.1274], ["O", 0.7947, 0.9277, 0.5108], ["Zr", 0.8082, 0.9474, 0.3233], ["O", 0.4835, 0.7974, 0.2467], ["O", 0.8434, 0.1004, 0.9452], ["O", 0.4507, 0.409, 0.9326], ["Zr", 0.7053, 0.8034, 0.6201], ["Sn", 0.991, 0.7583, 0.8349], ["O", 0.0082, 0.2878, 0.7223], ["Sn", 0.4047, 0.4588, 0.5705], ["Sn", 0.669, 0.4946, 0.1215], ["Zr", 0.4817, 0.1832, 0.418], ["Zr", 0.0955, 0.0068, 0.2482], ["O", 0.9242, 0.9533, 0.182], ["Sn", 0.2059, 0.256, 0.3728], ["O", 0.8202, 0.3713, 0.4177], ["O", 0.2981, 0.1618, 0.9978], ["Zr", 0.9424, 0.1152, 0.7567], ["Sn", 0.2013, 0.066, 0.5799], ["Sn", 0.4624, 0.8126, 0.8512], ["O", 0.7354, 0.624, 0.5694], ["Sn", 0.338, 0.4999, 0.21], ["O", 0.4065, 0.8383, 0.6847], ["O", 0.2214, 0.431, 0.3366], ["O", 0.2723, 0.5628, 0.052], ["O", 0.348, 0.8189, 0.4726], ["O", 0.7579, 0.6429, 0.0911], ["O", 0.7656, 0.1125, 0.3659], ["O", 0.5481, 0.7496, 0.002], ["O", 0.3268, 0.3405, 0.1295], ["O", 0.3753, 0.3173, 0.4738], ["O", 0.7149, 0.5561, 0.3006], ["O", 0.6195, 0.2556, 0.5192], ["O", 0.8652, 0.6223, 0.8176], ["O", 0.5696, 0.027, 0.429], ["O", 0.2431, 0.1141, 0.7539], ["O", 0.6343, 0.2271, 0.7823], ["Zr", 0.7123, 0.0903, 0.555], ["O", 0.3114, 0.8876, 0.9089], ["O", 0.6097, 0.186, 0.0318], ["O", 0.9759, 0.7097, 0.1614], ["O", 0.153, 0.7328, 0.4563], ["O", 0.6322, 0.7476, 0.7838], ["O", 0.0206, 0.0293, 0.6242], ["O", 0.3566, 0.6554, 0.7984], ["O", 0.9743, 0.5178, 0.2976], ["O", 0.5576, 0.4514, 0.6709], ["O", 0.1789, 0.8941, 0.612], ["O", 0.2173, 0.8918, 0.2384], ["O", 0.8169, 0.4283, 0.6452], ["O", 0.6757, 0.4986, 0.9322], ["O", 0.2772, 0.5727, 0.5491], ["O", 0.9867, 0.9213, 0.3809], ["Sn", 0.1831, 0.2848, 0.7508], ["Sn", 0.1607, 0.2758, 0.0485], ["O", 0.0946, 0.6645, 0.9367], ["O", 0.541, 0.508, 0.4548], ["O", 0.5654, 0.9579, 0.9228], ["O", 0.1589, 0.0828, 0.4063], ["Sn", 0.3178, 0.508, 0.8854], ["O", 0.0798, 0.7004, 0.6853], ["Sn", 0.2085, 0.0245, 0.9138], ["Sn", 0.5852, 0.3834, 0.8295], ["Zr", 0.0116, 0.8495, 0.5397], ["Sn", 0.6844, 0.4308, 0.5231], ["O", 0.4287, 0.0138, 0.1395], ["O", 0.1853, 0.3853, 0.9031], ["O", 0.1318, 0.1931, 0.2042], ["O", 0.0519, 0.4109, 0.1105], ["Sn", 0.6725, 0.0911, 0.8839], ["O", 0.8845, 0.7928, 0.6693], ["O", 0.5605, 0.2309, 0.2528], ["Zr", 0.8985, 0.5966, 0.6333], ["Sn", 0.9347, 0.9691, 0.0097], ["O", 0.1764, 0.2457, 0.5698]]}, "run_times": ["r²SCAN and HSE06 on the channel's crystal in our DFT code (8 atoms): 26 s on 16 vCPUs (Intel Xeon).", "melt, quench and vibrations of the glass with PET-MAD, 6 runs (108 atoms): 1,077 to 2,449 s each on 4 vCPUs (AMD EPYC, Intel Xeon).", "r²SCAN relaxation of the glass in our DFT code, 6 runs (108 atoms): 269 to 759 s each on 16 vCPUs (AMD EPYC, Intel Xeon).", "levels of the glass in our DFT code, once with HSE06 and twice with dielectric-dependent PBE0, 6 runs (108 atoms): 345 to 586 s each on 16 vCPUs (AMD EPYC, Intel Xeon).", "melt and quench of the insulator on the channel with PET-MAD, 10 runs (224 atoms): 591 to 1,166 s each on 16 vCPUs (AMD EPYC, Intel Xeon).", "r²SCAN relaxation of the stack in our DFT code, 10 runs (224 atoms): 145 to 538 s each on 16 vCPUs (AMD EPYC, Intel Xeon)."]}